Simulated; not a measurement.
{"formula": "YSi2", "space_group": "I4_1/amd", "property": "pair of antisites", "of": {"defect": "Si and Y on each other's sites", "ends_as": "another defect, in which an exchanged atom lies far from the site that it was given", "charge": 0}, "method": {"name": "r²SCAN supercell, relaxed in a fixed cell", "program": "dft", "known_error": "It wasn't checked against measurement; in seven tests a larger cell changed it by up to 0.34 eV, and may change it by more where the two atoms aren't neighbours or leave their sites."}, "notes": ["Two nearby atoms of unlike elements, from among Si and Y, were exchanged in a supercell of 54 atoms that repeats every 11.1 Å, and all atoms were relaxed in the fixed cell."], "caution": "Some of these results are doubtful; see the notes after them.", "structure": {"origin_choice": 2, "cell": {"a": 4.01, "c": 14.324}, "sites": [["Y", "4a", 0, 0.75, 0.125], ["Si", "8e", 0, 0.25, 0.2922]], "relaxed_in": "r²SCAN", "starting_structure": "a calculated one from the Materials Project"}, "values": {"energy_to_exchange_two_nearby_atoms_eV": 4.33}, "ground_state": {"method": "r²SCAN", "program": "dft", "energy_above_hull_meV_per_atom": 78, "magnetic_order": "none"}, "notes_on_the_results": {"notes": ["The cheapest pair that stays exchanged is Si–Y (5.08 Å), whose exchange takes 4.33 eV.", "The exchanged Y ends 1.3 Å from the site that it was given, so the energy is that of what the swap turns into, and not of a plain pair of antisites. The distances that shorten by 0.4 Å or more, to under 3.6 Å, are 2 Si–Y from 4.06 to 2.91 Å, 1 Si–Y from 4.01 to 3.05 Å, 2 Si–Si from 3.07 to 2.40 Å, 1 Si–Y from 4.10 to 3.25 Å, 2 Si–Si from 3.10 to 2.51 Å, 1 Si–Si from 4.01 to 2.57 Å and 4 more, which may include new bonds. Besides, 2 Si and 1 Y move by 1.1 to 1.8 Å.", "The final run's finer k-points lowered the swap's energy by 0.21 eV, which is included. A learned potential (PET-OMat) gave DFT its first guesses, and found no other low minimum by pushing the atoms around this pair, leaving aside any in which it goes back. Also relaxed: Si–Y (5.17 Å), at the same energy. Si–Y (3.07 Å) and Si–Y (3.12 Å) don't count, since on relaxing one of the two atoms goes back to its own site.", "The remaining notes are on the crystal's structure and ground state.", "Learned potentials relaxed some other structures of this formula and put them higher, and DFT didn't calculate them, so one may still be lower."]}, "run_times": {"this_property": ["The learned potential PET-OMat, relaxations of a supercell with an antisite pair, 2 runs (54 atoms, 2 defect positions): 40 to 80 s each on 16 vCPUs (AMD EPYC).", "r²SCAN relaxation in a fixed cell, 5 runs (54 atoms, 16 k-points): from 29 s (5 steps) to 2.9 min (33 steps) on 16 vCPUs (AMD EPYC), summing to 5.9 min.", "r²SCAN single point, 2 runs (6 atoms): 5 s (144 k-points) and 6 s (1,152 k-points) on 4 vCPUs (Intel Xeon 6975P-C).", "r²SCAN single point, 2 runs (54 atoms, 128 k-points): 95 s to 3.1 min each on 16 vCPUs (AMD EPYC).", "Together these used 3.4 vCPU-hours.", "Its runs, timed or not, include those on the perfect crystal."]}}